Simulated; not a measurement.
{"formula": "Ca2Ni3PtSb4", "space_group": "P-4m2", "property": "optical response and colour of a metal", "method": {"name": "r²SCAN", "program": "dft", "known_error": "In our tests on 21 metals, its reflectance near 633 nm missed the measured one by 4 percentage points in the median, but by 19 to 28 in copper, TiN and AuAl₂, and in an earlier test by 38 in VN."}, "notes": ["The spectrum is that of independent particles, without local fields or spin–orbit coupling. The free electrons' damping isn't calculated, but taken as 0.1 eV. The transitions between bands are smeared by 0.1 eV, and their lifetimes, which would smooth peaks and dips, are left out.", "A reflectance is a flat surface's at normal incidence, and the colour is that of its mirror reflection in daylight. They and ε are means over polarisations. The film is free-standing and has that mean ε, and the sunlight is AM1.5G. The sphere is far smaller than the wavelength, and a value for a range is a mean over photon energy.", "The lowest plasmon is taken as the first energy at which ε₁ rises through zero with an ε₂ under 2, or under 5 if that zero is sharp. The strongest peak of energy loss can lie far higher. Over 8 eV ε₁ often grazes zero, so the plasmon can be many eV wide, and another zero could have counted. Its energy hasn't been tested against measurement."], "values": {"unscreened_plasma_energy_of_free_electrons_eV": 4.13, "least_unscreened_plasma_energy_over_polarisations_eV": 3.45, "polarisation_of_plasmon_and_onset": "across c", "lowest_plasmon_eV": 14.81, "interband_onset_eV": null, "reflectance_percent": {"450 nm": 38, "550 nm": 40, "633 nm": 50, "650 nm": 52}, "permittivity_at_633_nm": {"ε1": -2.9, "ε2": 9.6}, "interband_ε2": {"0.5 eV": 63, "0.75 eV": 44, "1 eV": 28, "1.25 eV": 22, "1.5 eV": 14, "2 eV": 9.2, "3 eV": 9.5, "5 eV": 7.9}, "plasmonic_quality_−ε1/ε2_at_633_nm": 0.3, "colour_CIELAB": {"L*": 71, "a*": 6, "b*": 4, "C*": 7}, "sunlight_absorbed_by_an_opaque_piece_percent": 43, "daylight_through_a_10_nm_film_percent": 43, "width_of_hyperbolic_range_eV": 0.0, "absorption_of_a_small_sphere_in_water_um2_per_um3": {"400 to 700 nm": 23, "700 to 1350 nm": 7.2}, "mean_interband_ε2_from_800_to_2500_nm": 32}, "structure": {"cell": {"a": 4.465, "c": 10.216}, "sites": [["Ca", "2g", 0, 0.5, 0.241], ["Ni", "1a", 0, 0, 0], ["Ni", "2g", 0, 0.5, 0.6209], ["Pt", "1b", 0.5, 0.5, 0], ["Sb", "1c", 0.5, 0.5, 0.5], ["Sb", "1d", 0, 0, 0.5], ["Sb", "2g", 0, 0.5, 0.8629]], "relaxed_in": "r²SCAN", "starting_structure": "a calculated one from the Alexandria database"}, "ground_state": {"method": "r²SCAN", "program": "dft", "energy_above_hull_meV_per_atom": 58, "magnetic_order": "none"}, "notes_on_the_results": {"notes": ["The free electrons' plasma energy is 4.13 eV (4.4 across c and 3.5 along c). The plasmon is given for light polarised across c, where the crystal conducts best. That polarisation's ε₁ first rises through zero at 2.19 eV, but with an ε₂ of 10 that is too damped to count as a plasmon. The lowest zero that is sharp, or has little loss, is the plasmon at 14.81 eV.", "For light polarised across c, the ε₂ of the transitions between bands is already over 1 at 0.3 eV, the lowest energy that is looked at, so no onset is given. A clear window, in which it stays under 1 just above the plasmon, is looked for only where the plasmon lies under 5 eV.", "At 633 nm, depending on the polarisation, it reflects 49% across c and 51% along c, a contrast of 3 points by the unrounded values.", "The absorption of a small sphere of it in water has no strong, clear peak between 0.5 and 5 eV, but rises to 58 μm² per μm³ by 5 eV. The sphere's plasmon needs ε₁ near −3.5 and a small ε₂.", "From 4.17 eV to 6.42 eV, ε₁ is negative for one polarisation and positive for another, and that is the widest of several such stretches. But to count as hyperbolic it has to be larger in size than ε₂ in both, and no such range is 0.05 eV wide. Within that stretch it comes nearest at 5.31 eV, where ε is −1.7 + 7.2i across c and 1.3 + 5.6i along c."]}, "run_times": {"this_property": ["r²SCAN single point with independent-particle optics (10 atoms, 294 k-points, 147-point k-mesh for the optics, 167 bands, k·p interpolation between the k-points): 1.9 min on 4 vCPUs (AMD EPYC)."]}}